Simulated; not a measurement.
{"formula": "Cs2CeZnO4", "space_group": "I-4", "property": "relaxed structure and formation energy", "method": {"name": "r²SCAN", "program": "dft", "known_error": "On oxides and halides in our tests, it missed measured formation enthalpies by 0.07 eV per atom and volumes by 1% on average. Its competing phases and elements may have used any of our builds. Put on one zero, their energies agreed within 0.13 meV per atom in nine of ten, but about one magnetic run in fifty ended in another state."}, "notes": ["A learned potential took the relaxation's first steps, and DFT finished it. No distortion of lower symmetry was looked for, except any that an order of spins or orbitals brings, so the crystal may be unstable against one.", "The hull is built from a list of measured and predicted phases of these elements, in the same method. Most of those were relaxed by a learned potential and then loosely by DFT, which in a few left the potential's cell as it was.", "A label such as Cs1 counts that element's sites, in the structure's order.", "The formation energy is relative to bcc Cs, fcc Ce, hcp Zn and O₂ molecules.", "Our list of phases has no other structure of this formula, so none was compared.", "The gap of an oxide of Zn, Cd, In or tetravalent Sn in r²SCAN is often half the real one."], "structure": {"cell": {"a": 6.326, "c": 8.459}, "sites": [["Cs", "2a", 0, 0, 0], ["Cs", "2c", 0, 0.5, 0.25], ["Ce", "2b", 0, 0, 0.5], ["Zn", "2d", 0, 0.5, 0.75], ["O", "8g", 0.1176, 0.2601, 0.6294]], "relaxed_in": "r²SCAN", "before_relaxation": {"source": "a calculated one from the Alexandria database", "space_group": "I-4", "cell": {"a": 6.364, "c": 8.736}, "sites": [["Cs", "2a", 0, 0, 0], ["Cs", "2c", 0, 0.5, 0.25], ["Ce", "2b", 0, 0, 0.5], ["Zn", "2d", 0, 0.5, 0.75], ["O", "8g", 0.1163, 0.258, 0.6288]]}}, "values": {"formation_energy_eV_per_atom": -2.227, "energy_above_hull_meV_per_atom": 76, "cohesive_energy_eV_per_atom": 4.5, "band_gap_eV": 2.19, "gap_is_direct": false, "least_direct_gap_eV": 2.21, "density_g_per_cm3": 5.25, "volume_Å3_per_atom": 21.15, "magnetic_order": "none", "dimensions_of_bonding": 3, "is_polar": false, "nearest_neighbours_Å": {"Zn–O": 1.97, "Ce–O": 2.11, "Cs–O": 3.06}, "neighbours": {"Cs1": "8 O (4 at 3.06 and 4 at 3.62 Å) [4 more O at 4.33 Å]", "Cs2": "8 O (4 at 3.10 and 4 at 3.63 Å)", "Ce": "4 O at 2.11 Å [CeO₄ tetrahedron, angles 106 to 118°]", "Zn": "4 O at 1.97 Å [ZnO₄ tetrahedron, angles 105 to 118°]", "O": "1 Zn at 1.97 Å, 1 Ce at 2.11 Å and 4 Cs (2 at 3.06 to 3.10 and 2 at 3.62 to 3.63 Å)"}, "shortest_distances_of_other_pairs_Å": {"Cs–Cs": 3.8, "Cs–Ce": 3.8, "Cs–Zn": 3.8, "Ce–Zn": 3.8}, "lowest_mixture_of_other_formulas": [{"formula": "Cs2CeO3", "space_group": "Cmc2_1", "share_of_atoms": 0.75, "formation_energy_eV_per_atom": -2.525, "structure_is_from": "the Materials Project"}, {"formula": "ZnO", "space_group": "P6_3mc", "share_of_atoms": 0.25, "formation_energy_eV_per_atom": -1.636, "structure_is_from": "the Materials Project"}], "energy_above_that_mixture_meV_per_atom": 76}, "notes_on_the_results": {"notes": ["Through its 4 O, Ce shares corners with 4 Zn. Through its 4 O, Zn shares corners with 4 Ce. That count leaves out Cs.", "No moments survive from a start with parallel spins.", "The band gap is indirect, from the zone-boundary point k = (0.5, 0.5, 0) to a point near k = (0, 0, 0.71). The least direct gap lies at the zone-boundary point k = (0.5, 0.5, 0). Here k is in the reciprocal axes of the conventional cell."]}, "run_times": {"relaxation_and_ground_state": ["The learned potential PET-MAD, first guess at the structure, which DFT may not use (8 atoms): 10 s on 4 vCPUs (AMD EPYC).", "r²SCAN single point, 2 runs (8 atoms): 7 s (4×4×4 k-mesh, spin-polarised) and 7 s (6×6×6 k-mesh) on 4 vCPUs (AMD EPYC).", "r²SCAN relaxation (8 atoms, 4×4×4 k-mesh, 5 steps): 8 s on 4 vCPUs (AMD EPYC).", "r²SCAN single point with band energies, 2 runs (8 atoms, 4×4×4 k-mesh): 7 s (bands at 36 k-points) and 9 s (bands at 76 k-points) on 4 vCPUs (AMD EPYC).", "Together these used 3.2 vCPU-minutes."]}}